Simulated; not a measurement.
{"fragment": "Ni(CH3NC(CH3)NCH2)(Me-amd)", "formula": "NiC8H17N4", "abbreviations": {"Me-amd": "N,N'-dimethylacetamidinate, C4H9N2"}, "face": "NiSi(111)", "about": "Part of a network of reactions for the thermal atomic layer deposition of NiSi on itself. The slab was cut from the crystal at rev-vdW-DF2's lattice (a = 5.156, b = 3.364, c = 5.600 Å), and is 8.2 Å thick, with its lowest 57% of atoms held and Ni and Si outermost. In rev-vdW-DF2 it had the lowest surface energy, by only 1 to 3%, of 39 endings of 9 low-index faces that aren't polar, each in its smallest cell, at chemical potentials midway between those of the film's equilibria with its two neighbouring solids. In rev-vdW-DF2's tests of this slab with Cl, CO and an adatom, a finer k-mesh than the energies' moved an energy of adsorption by up to 0.01 eV (0.8%), a wider cell (where the site was the same) by 0.009 eV (0.7%), and more held layers by 0.03 eV (2.3%), where the percentages are of those energies' mean size.", "method": "Plane-wave PAW DFT. rev-vdW-DF2 made the structures and vibrations, from starts that learned potentials proposed, and r²SCAN+rVV10, optB88-vdW and RPBE are single points on those structures. optB88-vdW is close kin to rev-vdW-DF2, so their agreement shows little, and RPBE has no dispersion, so it binds large fragments too weakly. A star marks what is adsorbed. Each fragment is alone in its cell on a clean face, where a film that grows is crowded and rough. Energies are electronic, with no zero-point energy unless they say so. The slab is Ni56Si64, with its lowest 68 atoms held, in a cell of 1.54 nm² by 27.5 Å, with a dipole correction. Its k-mesh is 2×2 shifted for structures and 3×3 shifted for energies, which are extrapolated from a Gaussian smearing of 0.2 eV. Each energy had a search for lower electronic states. rev-vdW-DF2's also tested for a magnet, and the other methods have spin only where it found one. Free molecules and solids were relaxed in rev-vdW-DF2 too, in cells and meshes of their own, and each method has one cutoff for them and the slab. Atoms count as bonded within 1.22 times the sum of their covalent radii plus 0.1 Å, and hollows of different stacking aren't told apart. Wavenumbers are with the slab held still, so by the reduced mass the stretch of a bond to one of its atoms is too low, by up to about half where that atom is much the lighter.", "search": "The learned potential PET-MAD relaxed 112 starts, which were made by docking it at random sites. It then tried 96 changes to the lowest. Another learned potential relaxed 144 more starts. DFT relaxed 4 of the proposed structures.", "known_errors": ["Against 9 binding energies of H, O and small molecules on Ru, Rh and Ir, derived from measurements, the mean absolute error was 0.33 eV (29% of the mean size) in rev-vdW-DF2, 0.49 (43%) in r²SCAN+rVV10, 0.33 (29%) in optB88-vdW and 0.29 (25%) in RPBE. In rev-vdW-DF2, all of them were too strong. RPBE's error is mostly that of NH₃ and two alkanes, which it binds too weakly or not at all. In rev-vdW-DF2, 7 differences between them of over 0.2 eV (0.61 on average) were 25% off, and 100% had the right sign. So rev-vdW-DF2 missed our pass mark (0.2 eV and 25%, with differences under 50% off and 85% right in sign). Trends between faces are barely tested. No measured case had a halogen, a precursor or a large ligand, or was on Mo or a compound.", "In all 26 whole reactions that were checked against tabulated enthalpies (of metal halides, carbonyls and RuO₄), all four methods put the way from the gaseous precursor to the film too far uphill, by a mean 1.6 to 1.9 eV a molecule (47% to 57% of the mean size). Their spread doesn't show this error, and how it's shared among the steps is unknown.", "A random 75 early fragments were searched again, about three times as hard and from another seed. In rev-vdW-DF2 that found a state over 0.1 eV lower (3% of a mean formation energy) in 6 of them, by at most 0.8 eV. The larger ones among them had had about 50 to 65 starts on PET-MAD, where later ones have 112."], "first_starts_that_became_something_else_on_PET-MAD": {"Ni(CH3NC(CH3)NCH2)* + Me-amd*": 8, "Ni(Me-amd)* + CH3NC(CH3)NCH2*": 2}, "formation_energy_eV": {"reaction": "Ni(solid) + 8 CH4(g) + 4 NH3(g) → Ni(CH3NC(CH3)NCH2)(Me-amd)* + 13.5 H2(g)", "rev-vdW-DF2": 5.15, "r²SCAN+rVV10": 5.91, "optB88-vdW": 4.86, "RPBE": 9.17, "range": "4.31 eV, 69% of their mean size (1.05 eV without RPBE)", "signs": "agree"}, "in_rev-vdW-DF2": {"bonded": "Ni to 2 Ni and 3 Si; C to 1 Si; N to 1 Si (×2); N to 1 Ni", "bonds_to_the_slab_Å": {"Ni1–Si(s)": [2.19, 2.19, 2.4], "Ni1–Ni(s)": [2.59, 2.59], "C2–Si(s)": [1.94], "N5–Si(s)": [1.84], "N20–Si(s)": [1.86], "N26–Ni(s)": [2.04]}, "own_bonds_Å": {"C2–N5": 1.47, "N5–C6": 1.35, "C6–C7": 1.5, "Ni1–N11": 1.93, "C6–N11": 1.32, "N11–C12": 1.46, "Ni1–N20": 2.23, "C16–N20": 1.47, "N20–C21": 1.39, "C21–C22": 1.5, "C21–N26": 1.31, "N26–C27": 1.46}, "bader_charge_e": -2.03, "bader_charges_e": {"Ni1": -0.12, "C2": -0.28, "N5": -1.4, "C6": 1.02, "C7": 0.02, "N11": -1.11, "C12": 0.34, "C16": 0.31, "N20": -1.36, "C21": 1.0, "C22": 0.02, "N26": -1.12, "C27": 0.33}, "work_function_eV": {"clean": 4.92, "with_it": 3.29}, "d_band_centre_of_the_bonded_atoms_when_clean_eV": -2.11, "largest_move_of_a_slab_atom_Å": 0.72, "poses_and_their_eV_above_it_on_the_structures_mesh": [["Ni to 2 Ni and 3 Si; C to 1 Si; N to 1 Si (×2); N to 1 Ni", 0.0], ["Ni to 2 Ni and 3 Si; C to 1 Si; N to 1 Si (×2)", 0.4], ["Ni to 1 Ni and 3 Si; C to 1 Si; N to 1 Si (×2)", 0.44], ["Ni to 2 Ni and 3 Si; C to 1 Si; N to 1 Ni; N to 1 Si (×2)", 0.7]], "structure_Å": "Ni1 0.00 0.00 0.92; C2 -3.47 -2.57 1.80; H3 -4.42 -2.05 2.06; H4 -3.31 -3.39 2.52; N5 -2.34 -1.64 1.77; C6 -2.10 -0.70 2.71; C7 -2.99 -0.61 3.91; H8 -3.41 -1.59 4.17; H9 -3.83 0.07 3.70; H10 -2.46 -0.21 4.78; N11 -1.10 0.14 2.50; C12 -0.90 1.27 3.41; H13 -0.19 1.97 2.95; H14 -1.84 1.83 3.57; H15 -0.50 0.95 4.39; C16 2.60 1.15 2.48; H17 2.38 2.02 1.85; H18 3.69 1.09 2.60; H19 2.13 1.32 3.46; N20 2.04 -0.04 1.82; C21 1.94 -1.22 2.54; C22 2.51 -1.26 3.93; H23 2.69 -2.28 4.26; H24 3.47 -0.72 3.95; H25 1.84 -0.77 4.65; N26 1.35 -2.24 1.96; C27 1.08 -3.47 2.68; H28 1.83 -4.25 2.42; H29 0.10 -3.84 2.36; H30 1.06 -3.34 3.77; Ni(s) 0.56 0.10 -1.60; Si(s) -0.62 1.68 -0.33; Si(s) -1.42 -1.50 0.18; Ni(s) 0.93 -2.22 -0.04; Si(s) 2.20 -0.22 -0.03; Si(s) -3.62 -3.32 0.02"}, "run_times": ["a search for a fragment's poses with the learned potential PET-MAD (150 atoms): 2,152 s on 16 vCPUs (Intel Xeon).", "relaxations with a learned potential, and not DFT (150 atoms): 64 s on one shared H100.", "rev-vdW-DF2 relaxation of a slab, 5 runs (120 to 150 atoms): 55 to 801 s each on 16 vCPUs (AMD EPYC).", "rev-vdW-DF2 single point on a slab, with a search for lower electronic states, 3 runs (120 to 150 atoms): 36 to 1,097 s each on 16 vCPUs (AMD EPYC, Intel Xeon).", "r²SCAN+rVV10 single point on a slab, with a search for lower electronic states, 2 runs (120 to 150 atoms): 214 to 306 s each on 16 vCPUs (AMD EPYC).", "optB88-vdW single point on a slab, with a search for lower electronic states, 2 runs (120 to 150 atoms): 69 to 722 s each on 16 vCPUs (AMD EPYC, Intel Xeon).", "RPBE single point on a slab, with a search for lower electronic states, 2 runs (120 to 150 atoms): 54 to 108 s each on 16 vCPUs (AMD EPYC, Intel Xeon).", "rev-vdW-DF2 force constants of an adsorbate by finite differences in the DFT code, 5 runs (150 atoms): 883 to 1,586 s each on 16 vCPUs (AMD EPYC, Intel Xeon)."]}